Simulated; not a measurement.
{"formula": "Ca2PdO4", "space_group": "Pbam", "property": "Bader charges", "method": {"name": "r²SCAN, with Bader's analysis of the density", "program": "our DFT code", "known_error": "In our tests on over 100 crystals, our DFT code's and VASP's mean charges of an element differed by 0.01 e in the median, and by about 0.3 e at most, in perchlorates, where our DFT code's match a calculation with all the electrons."}, "notes": ["Sites are numbered by element in the order of the structure's list, and are given only where an element's atoms differ by 0.05 e or more.", "A Bader charge is not an oxidation state: in a salt it's usually smaller, and in an alloy it also counts how the atoms share the space.", "Our own script averages the atoms' charges, and gives any maximum of the density on a bond between two like atoms of a non-metal or metalloid to those atoms."], "caution": "The crystal's structure or ground state is in some doubt; see the notes after the results.", "values": {"mean_charges_e": {"Ca": 1.56, "Pd": 1.43, "O": -1.14}, "charges_of_unlike_sites_e": {"O1": -1.04, "O2": -1.23}, "mean_basin_volumes_Å3": {"Ca": 11.5, "Pd": 11.7, "O": 13.0}}, "structure": {"cell": {"a": 5.756, "b": 9.422, "c": 3.204}, "sites": [["Ca", "4g", 0.0825, 0.3151, 0], ["Pd", "2b", 0, 0, 0.5], ["O", "4g", 0.213, 0.0488, 0], ["O", "4h", 0.1334, 0.8029, 0.5]], "relaxed_in": "r²SCAN", "starting_structure": "a calculated one from the Open Quantum Materials Database"}, "ground_state": {"method": "r²SCAN", "program": "our DFT code", "energy_above_hull_meV_per_atom": 0, "magnetic_order": "none"}, "notes_on_the_results": {"notes": ["The remaining notes are on the crystal's structure and ground state.", "In our tests on compounds of Rh, Ir, Pd, Pt or Au with oxygen or a halogen, so narrow a gap in r²SCAN was typically 45 to 65% narrower than HSE06's, which may itself be too wide."]}, "run_times": {"this_property": ["Our DFT code, r²SCAN single point with Bader charges (14 atoms, 210 k-points): 17 s on 4 vCPUs (AMD EPYC)."]}}